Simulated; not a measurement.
{"formula": "Ti5NbRh6", "space_group": "Immm", "property": "electric field gradients and quadrupole couplings", "method": {"name": "r²SCAN", "program": "dft", "known_error": "In our tests on 74 crystals, 83 quadrupole couplings of various elements lay typically 10% from the measured ones, and within 25% four times in five, though small ones can be far off."}, "notes": ["The gradients are for atoms at rest. Vzz is the tensor's principal value of largest size. A coupling is the size of eQVzz/h, for the isotope's tabulated quadrupole moment Q (Stone, IAEA, INDC(NDS)-0833, 2021). A site's number counts its element's sites in the structure's order."], "caution": "Some of these results are doubtful; see the notes after them.", "values": {"sites": {"Ti1": {"Vzz_1e21_V_per_m2": 1.47, "asymmetry": 0.61, "isotope": "49Ti", "quadrupole_coupling_size_MHz": 8.79, "highest_NQR_line_MHz": 1.81}, "Ti2": {"Vzz_1e21_V_per_m2": 1.51, "asymmetry": 0.28, "isotope": "49Ti", "quadrupole_coupling_size_MHz": 9.01, "highest_NQR_line_MHz": 1.92}, "Ti3": {"Vzz_1e21_V_per_m2": 0.96, "asymmetry": 0.31, "isotope": "49Ti", "quadrupole_coupling_size_MHz": 5.71, "highest_NQR_line_MHz": 1.21}, "Nb": {"Vzz_1e21_V_per_m2": 4.86, "asymmetry": 0.64, "Vzz_axis": "along a", "isotope": "93Nb", "quadrupole_coupling_size_MHz": 37.6, "highest_NQR_line_MHz": 6.05}, "Rh1": {"Vzz_1e21_V_per_m2": -3.01, "asymmetry": 0.08}, "Rh2": {"Vzz_1e21_V_per_m2": 5.38, "asymmetry": 0.62}}}, "structure": {"cell": {"a": 4.201, "b": 6.953, "c": 12.177}, "sites": [["Ti", "2a", 0, 0, 0], ["Ti", "4i", 0, 0, 0.3573], ["Ti", "4j", 0.5, 0, 0.1861], ["Nb", "2d", 0.5, 0, 0.5], ["Rh", "4h", 0, 0.2884, 0.5], ["Rh", "8l", 0, 0.2245, 0.1683]], "relaxed_in": "r²SCAN", "starting_structure": "a calculated one from the Alexandria database"}, "ground_state": {"method": "r²SCAN", "program": "dft", "energy_above_hull_meV_per_atom": 0, "magnetic_order": "none"}, "notes_on_the_results": {"notes": ["By Löwdin's projections, Nb's d orbitals hold 4.42 electrons, and dxy + dx²−y² − (dxz + dyz)/2 − dz² is −0.23, with z along the axis of Vzz. These counts move charge from anions to cations, so they compare only between sites with like neighbours, and to about 0.03 electron. A positive imbalance makes Vzz more positive, but uneven p orbitals, which aren't counted, often outweigh it.", "At Ti1, Ti2, Ti3, Rh1 and Rh2, a coarser mesh of k-points may change the gradient by up to a quarter, or by 0.04 × 10²¹ V/m² where it is small."]}, "run_times": {"this_property": ["r²SCAN single point with electric field gradients (12 atoms, 1,080 k-points): 25 s on 16 vCPUs (AMD EPYC).", "r²SCAN single point with electric field gradients (12 atoms, 480 k-points): 58 s on 4 vCPUs (AMD EPYC).", "r²SCAN single point (12 atoms, 480 k-points): 53 s on 4 vCPUs (AMD EPYC).", "Together these used 14 vCPU-minutes."]}}